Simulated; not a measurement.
{"formula": "Ca2Pd3GaGe4", "space_group": "P-4m2", "property": "orbital make-up of the electronic states", "method": {"name": "r²SCAN, with Löwdin's projections of the states", "program": "our DFT code", "known_error": "In our tests on 61 crystals, our DFT code and VASP agreed within 0.05 eV on a centre and 1 point on a share nine times in ten, but another choice of orbitals often changes a share by 10 to 60% of itself, and typically moves a centre by 0.1 eV, or by 0.3 for an early metal's d and 0.7 for a metal's p."}, "notes": ["Our DFT code projects the states on free atoms' orbitals, made orthogonal by Löwdin's method, and our own script averages over energy, so counts and shares are approximate.", "A shell's centre is the mean energy of the middle 80% of its filled states, over all its element's atoms, and its marks are the means around their 10% and 90% points. Its count includes its share of the bonds, so a formally empty shell has one too.", "Energies are from the Fermi level, and states are counted down to −12 eV, or −17 for Ga 4s, Ga 4p, Ge 4s and Ge 4p. A shell may have gaps between its marks, so its centre is a mean and needn't be a level. Weight in a distant band can pull a mark far out, and the centre too.", "Densities of states are of both spins, and are converged to about 5%, except beside narrow peaks and in dips. Those at the Fermi level are averaged over about 0.1 eV, so beside a steep edge they take in its tail.", "The rest of the states lies in shells that aren't named, such as most elements' outer s, or in no orbital, as between the atoms. Most metals' empty p shells aren't projected on, so their neighbours' counts and shares take in part of that weight.", "The empty d shell of Ca is projected on for the shares, and not for the counts.", "The d shell of Ca is wide enough to take in part of the neighbours' states, so its weight at the Fermi level can be too high."], "values": {"filled_shells": {"Pd 4d": {"electrons_per_atom": 9.3, "centre_eV": -3.61, "lower_mark_eV": -5.2, "upper_mark_eV": -1.8}, "Ga 4s": {"electrons_per_atom": 1.1, "centre_eV": -7.03, "lower_mark_eV": -10.7, "upper_mark_eV": -1.9}, "Ga 4p": {"electrons_per_atom": 2.3, "centre_eV": -4.24, "lower_mark_eV": -9.5, "upper_mark_eV": -0.9}, "Ge 4s": {"electrons_per_atom": 1.5, "centre_eV": -8.72, "lower_mark_eV": -10.9, "upper_mark_eV": -2.4}, "Ge 4p": {"electrons_per_atom": 3.0, "centre_eV": -3.24, "lower_mark_eV": -6.6, "upper_mark_eV": -0.5}}, "states_at_the_fermi_level_per_eV_per_atom": 0.41, "mean_states_per_eV_per_atom_in_ranges_from_the_fermi_level": {"−1.5 to 0 eV": 0.46, "−0.3 to 0 eV": 0.4, "0 to 0.3 eV": 0.36, "0 to 1.5 eV": 0.31}, "shares_at_the_fermi_level_percent": {"Ge 4p": 47, "Pd 4d": 20, "Ca 3d": 14, "Ge 4s": 7, "Ga 4p": 4, "Ga 4s": 1, "the rest": 7}, "states_at_the_fermi_level_per_eV_per_atom_of_its_element": {"Ca 3d": 0.29, "Pd 4d": 0.28, "Ga 4s": 0.03, "Ga 4p": 0.16, "Ge 4s": 0.068, "Ge 4p": 0.48}}, "structure": {"cell": {"a": 4.184, "c": 10.79}, "sites": [["Ca", "2g", 0, 0.5, 0.251], ["Pd", "1a", 0, 0, 0], ["Pd", "2g", 0, 0.5, 0.6317], ["Ga", "1b", 0.5, 0.5, 0], ["Ge", "1c", 0.5, 0.5, 0.5], ["Ge", "1d", 0, 0, 0.5], ["Ge", "2g", 0, 0.5, 0.8596]], "relaxed_in": "r²SCAN", "starting_structure": "a calculated one from the Alexandria database"}, "ground_state": {"method": "r²SCAN", "program": "our DFT code", "energy_above_hull_meV_per_atom": 44, "magnetic_order": "none"}, "notes_on_the_results": {"notes": ["Within 1.5 eV of the Fermi level the density of states, per eV and atom and averaged over about 0.1 eV, is highest (0.51) at −0.75 eV. Within 1.5 eV of the Fermi level it is lowest (0.26) at the upper end of that range."]}, "run_times": {"this_property": ["Our DFT code, r²SCAN single point with density of states, 2 runs (10 atoms, 324 k-points, 1,536-point k-mesh for the density of states): 28 to 32 s each on 16 vCPUs (AMD EPYC).", "Of these, the runs added for the analysis of the shells (methods run: r²SCAN) used 7.5 vCPU-minutes.", "Of these, the runs added for the analysis of the Fermi level (methods run: r²SCAN) used 8.5 vCPU-minutes.", "A calculation may also rest on runs that weren't added for it."]}}